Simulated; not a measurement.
{"formula": "Li2AgRuF8", "space_group": "Cmmm", "property": "effective masses", "method": {"name": "r²SCAN without spin–orbit coupling or phonons, as the bare bands' conductivity masses, averaged over each edge's carriers at 300 K", "program": "The DFT code and BoltzTraP2 26.3.1", "known_error": "We have no test on magnets, whose masses depend strongly on the functional."}, "notes": ["A carrier's mass is the harmonic mean over directions.", "The distance to the next band is the least at one k-point, among the states within 0.1 eV of the edge.", "The moments are held in their order, which a real crystal may have lost at 300 K. Another order, even of nearly the same energy, can halve or double a heavy mass.", "Values are capped at 50 mₑ. A heavier mass is only rough, and the interpolation's noise can make it far too light.", "The remaining notes are on the crystal's structure and ground state.", "r²SCAN can choose the wrong magnetic order, or give one to a crystal that really has none."], "caution": "Some of these results are doubtful; see the notes after them.", "structure": {"cell": {"a": 6.362, "b": 6.638, "c": 6.885}, "sites": [["Li", "4k", 0, 0, 0.2119], ["Ag", "2b", 0.5, 0, 0], ["Ru", "2c", 0.5, 0, 0.5], ["F", "4i", 0, 0.1888, 0], ["F", "4j", 0, 0.2187, 0.5], ["F", "8o", 0.2973, 0, 0.2918]], "relaxed_in": "r²SCAN", "starting_structure": "a calculated one from the Alexandria database"}, "values": {"electron_mass_mₑ": 1.4, "electron_masses_by_direction_mₑ": {"along c": 0.5, "along b": 13, "along a": "over 50"}, "electron_density_of_states_mass_mₑ": 4.2, "effective_density_of_conduction_states_at_300_K_per_cm3": 2.1e+20, "distance_to_the_next_conduction_band_of_its_spin_eV": 0.4, "hole_mass_mₑ": 1.1, "hole_masses_by_direction_mₑ": {"along c": 0.38, "along b": "over 50", "along a": "over 50"}, "hole_density_of_states_mass_mₑ": 7.4, "effective_density_of_valence_states_at_300_K_per_cm3": 5e+20, "distance_to_the_next_valence_band_of_its_spin_eV": 0.57}, "ground_state": {"method": "r²SCAN", "program": "dft", "energy_above_hull_meV_per_atom": 43, "magnetic_order": "antiferromagnetic"}, "notes_on_the_results": {"notes": ["Electrons: 0.50 mₑ along c, 12.6 along b and 84 along a, with a harmonic mean of 1.42. Their density-of-states mass, with all bands and valleys, is 4.15 mₑ. At the edge's own wavevector, the next band of its spin lies 0.50 eV higher. Among the states within 0.1 eV of the edge, that vertical distance falls to about 0.40 eV.", "Holes: 0.38 mₑ along c, 540 along b and 870 along a, with a harmonic mean of 1.14. Their density-of-states mass, with all bands and valleys, is 7.39 mₑ. At the edge's own wavevector, the next band of its spin lies 0.77 eV lower. Among the states within 0.1 eV of the edge, that vertical distance falls to about 0.57 eV.", "The gap of these bands, 0.30 eV, is well under HSE06's, 1.35, so their edges may be other states than the real ones, or have other shapes.", "The magnetic cell is twice as large as the crystal's primitive cell. That folds the bands, so the next band can be the same one, brought from another wavevector.", "The remaining notes are on the crystal's structure and ground state.", "Without a U, the gap in r²SCAN of a compound with moments on an open d shell can be several times too narrow.", "The ground state leaves out spin–orbit coupling, which is strong on Ru, and can change or remove the moments, and with them the order and any gap."]}, "run_times": {"this_property": ["r²SCAN single point with band energies, 7 runs (24 atoms, 320 k-points, spin-polarised): from 38 s (bands at 1 k-point) to 2.5 min (bands at 320 k-points) on 16 vCPUs (Intel Xeon), summing to 10 min.", "BoltzTraP2, band interpolation and Boltzmann transport (24 atoms, 6 bands, 685 irreducible k-points): 37 s on 4 vCPUs (AMD EPYC).", "Together these used 2.7 vCPU-hours."]}}